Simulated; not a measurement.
{"formula": "PbB4O7", "space_group": "Pmn2_1", "property": "an error bar on a formation energy", "method": {"name": "BEEF-vdW's ensemble, starting from the crystal as relaxed in r²SCAN", "program": "VASP 6.6.1", "settings": {"compare": "elements"}, "run_in": "BEEF-vdW", "as_run": ["Energies in BEEF-vdW, by VASP. Each spread is one standard deviation over its ensemble of functionals, with the structures and densities held.", "The crystal was relaxed again in BEEF-vdW, and its volume grew by 3.3%."], "by_quantity": ["formation energy: BEEF-vdW, with its ensemble's spread"], "in_general": "The crystal, its elements and competing phases are relaxed in BEEF-vdW, which has an ensemble of variants (Wellendorff et al., 2012). All variants are GGAs with the same dispersion, so their spread misses shared errors. Of our 124 nonmagnetic compounds, 65% had a measured enthalpy within one spread. BEEF-vdW's formation enthalpies averaged 0.18 eV per atom too shallow for insulators, 0.12 for carbides, nitrides and borides, and about right for intermetallics. VASP gives the energies, their parts, forces and stresses, and ASE makes the ensemble's members from the parts. Our own scripts step the structures to their minima, take differences between phases, and work out the members' spread and shares."}, "notes": ["Energies in BEEF-vdW, by VASP. Each spread is one standard deviation over its ensemble of functionals, with the structures and densities held.", "It wasn't set against any competing phase."], "values": {"formation_energy_in_BEEF-vdW_in_eV_per_atom": -2.205, "spread_of_the_formation_energy_over_BEEF-vdW's_ensemble_in_eV_per_atom": 0.214}, "structure": {"cell": {"a": 10.858, "b": 4.46, "c": 4.249}, "sites": [["Pb", "2a", 0, 0.1962, 0], ["B", "4b", 0.1221, 0.6741, 0.4926], ["B", "4b", 0.2485, 0.8233, 0.9653], ["O", "2a", 0, 0.7641, 0.3852], ["O", "4b", 0.1367, 0.7304, 0.8245], ["O", "4b", 0.1446, 0.3609, 0.419], ["O", "4b", 0.2194, 0.872, 0.3197]], "relaxed_in": "r²SCAN", "starting_structure": "a measured one from the Crystallography Open Database"}, "notes_on_the_results": {"notes": ["The crystal was relaxed again in BEEF-vdW, and its volume grew by 3.3%.", "Formation energy: −2.205 eV per atom, with a spread of 0.214, from fcc Pb (space group Fm-3m), α-rhombohedral B (space group R-3m) and O₂ molecules."], "on_the_method": {"uncertainty_of_the_calculation": {"formation energy": "0.21 eV per atom"}}}, "run_times": {"this_calculation": ["VASP, BEEF-vdW single point, 2 runs (24 atoms): 30 s (24 k-points, light settings) and 75 s (100 k-points) on 32 vCPUs (AMD EPYC).", "The learned potential PET-OMat, finite-difference Hessian to precondition DFT's relaxation (24 atoms): 12 s on 4 vCPUs (Intel Xeon).", "VASP, BEEF-vdW relaxation (24 atoms, 24 k-points, 4 steps): 3.2 min on 32 vCPUs (AMD EPYC).", "VASP, BEEF-vdW single point with its error ensemble (24 atoms, 100 k-points): 1.8 min on 32 vCPUs (AMD EPYC).", "VASP, BEEF-vdW single point with its error ensemble, 3 runs: from 15 s (1 atom, 15×15×15 k-mesh) to 4.4 min (2 atoms, 1 k-point, spin-polarised) on 16 vCPUs (AMD EPYC), summing to 5.2 min.", "Together these used 5.0 vCPU-hours."]}}